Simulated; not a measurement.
{"formula": "La2YIr9", "space_group": "R-3m", "property": "band gap", "method": {"name": "HSE06, without phonons or spin–orbit coupling", "program": "dft", "known_error": "In our tests HSE06 closed several narrow gaps, of up to 0.3 eV, and an optical one of 0.75 eV. A zero can also be false where the real crystal has a lower symmetry."}, "structure": {"cell": {"a": 5.329, "c": 26.696}, "sites": [["La", "6c", 0, 0, 0.1394], ["Y", "3a", 0, 0, 0], ["Ir", "3b", 0, 0, 0.5], ["Ir", "6c", 0, 0, 0.3317], ["Ir", "18h", 0.1646, 0.8354, 0.4127]], "relaxed_in": "r²SCAN", "starting_structure": "a calculated one from the Alexandria database"}, "values": {"band_gap_eV": 0.0, "band_gap_with_spin_orbit_eV": null}, "ground_state": {"method": "r²SCAN", "program": "dft", "energy_above_hull_meV_per_atom": 36, "band_gap_eV": 0.0, "band_gap_with_spin_orbit_eV": 0.0, "magnetic_order": "none"}, "notes_on_the_results": {"notes": ["HSE06 with spin–orbit coupling wasn't run, since so plain a metal would have no gap with it either."]}, "run_times": {"this_property": ["HSE06 single point with band energies (12 atoms, 64 k-points, bands at 10 k-points): 73 s on 16 vCPUs (Intel Xeon)."]}}